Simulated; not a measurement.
{"formula": "Sr2ZnAl7", "space_group": "P-4m2", "property": "Bader charges", "method": {"name": "r²SCAN, with Bader's analysis of the density", "program": "our DFT code", "known_error": "In our tests on over 100 crystals, our DFT code's and VASP's mean charges of an element differed by 0.01 e in the median, and by about 0.3 e at most, in perchlorates, where our DFT code's match a calculation with all the electrons."}, "notes": ["Sites are numbered by element in the order of the structure's list, and are given only where an element's atoms differ by 0.05 e or more.", "A Bader charge is not an oxidation state: in a salt it's usually smaller, and in an alloy it also counts how the atoms share the space.", "Our own script averages the atoms' charges, and gives any maximum of the density on a bond between two like atoms of a non-metal or metalloid to those atoms.", "Electrons between the atoms, as in an electride, count as an atom's unless the density has a maximum there."], "structure": {"cell": {"a": 4.402, "c": 11.268}, "sites": [["Sr", "2g", 0, 0.5, 0.2465], ["Zn", "1a", 0, 0, 0], ["Al", "1b", 0.5, 0.5, 0], ["Al", "1c", 0.5, 0.5, 0.5], ["Al", "1d", 0, 0, 0.5], ["Al", "2g", 0, 0.5, 0.6367], ["Al", "2g", 0, 0.5, 0.8697]], "relaxed_in": "r²SCAN", "starting_structure": "a calculated one from the Alexandria database"}, "values": {"mean_charges_e": {"Sr": 1.33, "Zn": -0.76, "Al": -0.27}, "charges_of_unlike_sites_e": {"Al1": -0.04, "Al2": -0.12, "Al3": -0.12, "Al4": -0.64, "Al5": -0.17}, "mean_basin_volumes_Å3": {"Sr": 19.6, "Zn": 22.9, "Al": 22.3}}, "ground_state": {"method": "r²SCAN", "program": "our DFT code", "energy_above_hull_meV_per_atom": 18, "magnetic_order": "none"}, "run_times": {"this_property": ["Our DFT code, r²SCAN single point with Bader charges (10 atoms, 384 k-points): 24 s on 4 vCPUs (AMD EPYC)."]}}